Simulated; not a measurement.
{"formula": "BaO", "space_group": "Fm-3m", "property": "point defect", "of": {"defect": "Na on Ba's site"}, "method": {"name": "HSE06 supercell at one k-point, with the atoms held where r²SCAN left them after a search in PBEsol, and corrected for its size", "program": "VASP 6.6.1, with our DFT code for the band gap and the permittivities, and pydefect 0.10.1 for the correction", "known_error": "Only two deep acceptors' levels were checked, which were 0.06 and 0.13 eV deeper than measured; it binds localised holes less deeply than our study in r²SCAN, by up to 2 eV in the widest gaps."}, "notes": ["The remaining notes are on the crystal's structure and ground state.", "The gap in r²SCAN is typically 20 to 30% too narrow, by our tests."], "caution": "Some of these results are doubtful; see the notes after them.", "values": {"host_band_gap_eV": 3.32, "stable_charges": null, "transition_levels": [{"charges": "+1/-1", "above_valence_band_eV": null, "below_conduction_band_eV": null}]}, "structure": {"cell": {"a": 5.544}, "sites": [["Ba", "4a", 0, 0, 0], ["O", "4b", 0.5, 0.5, 0.5]], "relaxed_in": "r²SCAN", "starting_structure": "a measured one from the Crystallography Open Database"}, "ground_state": {"method": "r²SCAN", "program": "our DFT code", "energy_above_hull_meV_per_atom": 0, "magnetic_order": "none"}, "notes_on_the_results": {"notes": ["Charges from +3 to −1 were calculated, in a supercell of 54 atoms whose images lie 11.8 Å apart. There, at one mean-value k-point, away from Γ, VASP relaxed 13 defect structures with PBEsol, and then, with r²SCAN, the best at each charge that the defect held. A relaxation stops, often at its first step in the second functional, once it is predicted to gain under 4 meV more in the first or 8 meV in the second, and that gain is counted. One that runs out of steps may have up to 50 meV left. The size correction (after Kumagai and Oba) uses a static permittivity of 59.", "VASP then ran HSE06 on three of the defect's structures and on the perfect cell, with the atoms held. Those are the states that were stable in r²SCAN or might become so, and the hybrid hasn't tested any other charge. The valence-band top is the perfect cell's highest level, moved by r²SCAN's step from its k-point to the true top, and the gap of 3.3 eV is HSE06's by our DFT code.", "As the Fermi level rises through the gap, the defect's charge seems to go from +1 to −1. (+1/−1) isn't settled: at a charge of 0, the study in r²SCAN, with self-interaction taken out, traps its hole, and the hybrid binds it less than that study does, and by under 0.6 eV if at all, on a structure from that study. Whatever that state's energy, the charges +1 and −1 cross 0.27 eV above the valence-band top and 3.05 eV below the conduction-band bottom, so the acceptor level is at least that deep. The charge of +1 may not be stable at all, since the state at a charge of 0 may lie lower.", "Counting from the valence-band top, the study from r²SCAN's energies, in the same gap, has (+1/0) unsettled at 0.07 eV; (0/−1) at 0.37 eV. That study's energy at a charge of 0 isn't plain r²SCAN's, whose self-interaction tends to spread a carrier. The trapped hole's energy is taken from its orbital, as calculated in the same structure without that carrier.", "At a charge of −1, it has 6 O at 2.64 to 3.04 Å, where Ba had 6 O at 2.77 Å. At a charge of +1, it has 5 O at 2.27 to 2.92 Å, where Ba had 6 O at 2.77 Å (of which 1 O is now 2.98 Å away), and lies 0.4 Å off the site, and 2 O atoms have moved 1.2 Å towards the defect's site.", "With self-interaction taken out, the study in r²SCAN traps a hole 0.37 eV from the valence-band top, at a charge of 0. Methods can differ by half an eV or more on such a carrier, even on one structure.", "These further numbers aren't settled. A state at a charge of 0 isn't counted, since a carrier is bound less than in r²SCAN with its self-interaction taken out. If it is counted, then by HSE06's own states, at +1, 0 and −1, the metastable (0/−1) lies 0.15 eV above the valence-band top. The energy of so spread a hole depends on the cell. At its one k-point, the perfect crystal's highest filled level lies 0.08 eV below the valence-band top, and the hole gains up to 0.11 eV by exchange with itself.", "Places off the site weren't searched at a charge of −1, and so small an ion may lie lower at one. This Na has no valence electron left to give once the defect's charge is −1, so at +1 the further holes are on the host's atoms, some of which may have formed a new bond. Only the nearest neighbours are listed, so longer bonds may be left out.", "HSE06 often makes so wide a gap too narrow, by a few tenths of an eV or, in the widest, by over 2 eV, so levels may lie further from one edge or both than is given, and one just inside the true gap may be missed."]}, "run_times": {"this_property": ["Our DFT code, r²SCAN single point (2 atoms, 6×6×6 k-mesh): 3 s on 4 vCPUs (Intel Xeon).", "Our DFT code, HSE06 single point (2 atoms, 6×6×6 k-mesh): 3 s on 16 vCPUs (AMD EPYC).", "Our DFT code, r²SCAN single point with band energies (2 atoms, 432 k-points, bands at 4 k-points): 3 s on 4 vCPUs (Intel Xeon).", "Our DFT code, r²SCAN DFPT Γ-point phonons, permittivity and Born charges with their ground state (2 atoms, 7×7×7 k-mesh, further k-points of its own for the field's response): 7 s on 4 vCPUs (Intel Xeon).", "pydefect, finite-size charge corrections, 22 runs: 1 to 3 s each on 4 vCPUs (AMD EPYC), summing to 46 s.", "Its runs, timed or not, include those on the perfect crystal, and the semilocal search for the defect's structures."]}}